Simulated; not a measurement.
{"formula": "CuCoP2O7", "space_group": "P1", "property": "electronic permittivity and Born charges", "method": {"name": "HSE06 perturbation theory, with the ions held, on the structure from r²SCAN+U (U = 2.3 eV on Co), in its magnetic order", "program": "dft", "known_error": "In our tests of HSE06 on 15 magnetic insulators, beside four in which it gave no value or didn't finish, the electronic permittivity was typically 6% from the measured one, and no crystal's mean error was much over 10%, except in two compounds of Eu, whose values were 20 and 51% too high."}, "notes": ["The indices and the reflectance, at normal incidence, hold well below the gap and above the vibrations, and the polarisability is by Clausius and Mossotti's relation. A single permittivity is a mean over directions, and the single index and the reflectance follow from the mean electronic permittivity. The principal indices are listed lowest first, and the birefringence is their spread.", "Tensors have x along a and y in the plane of a and b, and a Born tensor is that of the atom at its site's listed position, with a row for each direction of the field. An element's sites are numbered in the structure's order.", "The structure's stability wasn't tested in HSE06.", "The remaining notes are on the crystal's structure and ground state.", "r²SCAN binds monovalent Cu in oxides too weakly against divalent Cu and the metal, by about 0.1 eV for each Cu atom in our test against measurement. So it makes Cu₂O unstable against CuO and Cu, though the real one is stable.", "r²SCAN+U can choose the wrong magnetic order, or give one to a crystal that really has none."], "caution": "Some of these results are doubtful; see the notes after them.", "values": {"electronic_permittivity": 3.11, "refractive_index": 1.76, "principal_refractive_indices": [1.708, 1.785, 1.795], "birefringence": 0.087, "reflectance_below_the_gap": 0.076, "electronic_polarisability_Å3_per_formula_unit": 11.9, "electronic_permittivity_tensor": [[3.03, 0.09, 0.1], [0.09, 3.17, -0.07], [0.1, -0.07, 3.13]], "born_charges_e": [{"site": "Cu", "mean": 2.33, "tensor": [[2.14, 0.24, 0.14], [0.21, 2.45, -0.14], [0.11, -0.15, 2.41]]}, {"site": "Co", "mean": 2.38, "tensor": [[2.09, 0.08, 0.17], [0.01, 2.54, -0.14], [0.13, -0.1, 2.52]]}, {"site": "P1", "mean": 4.08, "tensor": [[4.19, -0.13, -0.08], [0.14, 4.11, 0.16], [-0.04, 0.22, 3.93]]}, {"site": "P2", "mean": 3.98, "tensor": [[4.17, -0.06, -0.07], [-0.06, 3.83, 0.11], [0.12, 0.15, 3.95]]}, {"site": "O1", "mean": -1.74, "tensor": [[-1.59, -0.65, 0.37], [-0.69, -2.22, 0.4], [0.35, 0.33, -1.41]]}, {"site": "O2", "mean": -1.75, "tensor": [[-1.73, 0.58, -0.56], [0.5, -1.69, 0.46], [-0.48, 0.42, -1.84]]}, {"site": "O3", "mean": -1.85, "tensor": [[-2.09, -0.45, -0.65], [-0.48, -1.58, -0.08], [-0.71, -0.21, -1.86]]}, {"site": "O4", "mean": -2.07, "tensor": [[-1.96, 0.82, 1.13], [0.84, -1.8, -1.09], [1.15, -1.09, -2.44]]}, {"site": "O5", "mean": -1.84, "tensor": [[-1.88, -0.57, -0.54], [-0.67, -1.8, -0.27], [-0.6, -0.19, -1.82]]}, {"site": "O6", "mean": -1.74, "tensor": [[-1.61, -0.53, 0.43], [-0.44, -2.1, 0.22], [0.36, 0.27, -1.51]]}, {"site": "O7", "mean": -1.79, "tensor": [[-1.72, 0.67, -0.34], [0.64, -1.73, 0.36], [-0.38, 0.35, -1.94]]}]}, "structure": {"cell": {"a": 4.553, "b": 5.234, "c": 5.409, "alpha": 101.3, "beta": 100.85, "gamma": 101.11}, "sites": [["Cu", "1a", 0, 0, 0], ["Co", "1a", 0.9899, 0.6452, 0.4061], ["P", "1a", 0.4231, 0.512, 0.8951], ["P", "1a", 0.6039, 0.0998, 0.4764], ["O", "1a", 0.2427, 0.3544, 0.0471], ["O", "1a", 0.2398, 0.671, 0.7518], ["O", "1a", 0.2906, 0.9322, 0.3091], ["O", "1a", 0.5322, 0.3079, 0.6959], ["O", "1a", 0.7277, 0.6954, 0.068], ["O", "1a", 0.7883, 0.2534, 0.325], ["O", "1a", 0.7876, 0.9318, 0.6182]], "relaxed_in": "r²SCAN+U (U = 2.3 eV on Co)", "starting_structure": "a calculated one from the Alexandria database"}, "ground_state": {"method": "r²SCAN+U", "program": "dft", "energy_above_hull_meV_per_atom": 25, "magnetic_order": "antiferromagnetic"}, "notes_on_the_results": {"notes": ["Where the gap without exact exchange is narrow or closed, as it is here, HSE06's electronic permittivity can be far off.", "The remaining notes are on the crystal's structure and ground state.", "The crystal lies 25 meV per atom above another structure of this formula, one built by analogy with a form of ZnCoP₂O₇, in space group P2_1/c.", "The crystal has moments on Cu, which has no U, and in our tests on such compounds the gap in r²SCAN+U was typically a third of HSE06's."]}, "run_times": {"this_property": ["HSE06 single point (22 atoms, 40 k-points, spin-polarised): 20 min on 16 vCPUs (Intel Xeon).", "HSE06 DFPT permittivity and Born charges with their ground state (22 atoms, 40 k-points, further k-points of its own for the field's response, spin-polarised): 17 min on 32 vCPUs (Intel Xeon).", "Together these used 14 vCPU-hours."]}}